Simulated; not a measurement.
{"formula": "Al2WO6", "space_group": "P-31m", "property": "refractive index and optical absorption", "method": {"name": "r²SCAN by independent particles, moved to HSE06's gap, without excitons, local fields, phonons or spin–orbit coupling", "program": "dft", "known_error": "In our tests on 54 crystals with direct gaps over 1.2 eV, it missed the refractive index measured below the gap by 3% on average, while Abbe numbers were about a quarter too high, and absorption near the edge was often only half the measured."}, "notes": ["If p, d or f levels of W form a band edge, spin–orbit coupling mixes them, which can brighten a weak or forbidden transition, though not one that parity forbids.", "The onsets share the error of HSE06's gap. In our tests on 25 oxides of early transition metals to which it gave 2 to 4 eV, HSE06 missed the measured gap, mostly an edge of absorption, by 0.4 eV on average, and was usually too wide.", "The remaining notes are on the crystal's structure and ground state.", "The gap in r²SCAN is typically 20 to 30% too narrow, by our tests."], "values": {"refractive_index_at_long_wavelengths": 2.2, "electronic_permittivity": 4.86, "refractive_index_at_589_nm": 2.29, "refractive_index_at_589_nm_by_polarisation": {"across c": 2.24, "along c": 2.38}, "birefringence_at_long_wavelengths": 0.102, "birefringence_at_589_nm": 0.137, "abbe_number": 18, "onset_of_direct_absorption_at_1_per_μm_eV": 4.27, "onset_above_band_gap_eV": 0.47, "onset_of_direct_absorption_at_10_per_μm_eV": 4.41, "direct_absorption_at_589_nm_per_μm": 0, "efficiency_of_an_ideal_solar_cell_0.5_μm_thick_by_direct_absorption_percent": 0.0}, "structure": {"cell": {"a": 4.755, "c": 4.274}, "sites": [["Al", "2c", "1/3", "2/3", 0], ["W", "1b", 0, 0, 0.5], ["O", "6k", 0.331, 0, 0.2405]], "relaxed_in": "r²SCAN", "starting_structure": "a calculated one, made by putting other elements into a structure from the Materials Project or the Crystallography Open Database and relaxing it with the learned potential PET-OMat"}, "ground_state": {"method": "r²SCAN", "program": "dft", "energy_above_hull_meV_per_atom": 35, "magnetic_order": "none"}, "notes_on_the_results": {"notes": ["Every transition is moved up by 1.02 eV, which makes the least direct gap 4.27 eV, as in HSE06. The band gap in HSE06 is 3.80 eV, and without phonons nothing is absorbed between the two.", "The transition across r²SCAN's least direct gap, at M, is weak: its Kane energy 2|p|²/m is 0.73 eV, as a mean over polarisations (0.64 across c and 0.90 along c). The first transition at that point whose mean Kane energy is 1 eV or more lies 0.38 eV higher.", "Up to 11 eV, the mean ε₂, smoothed, has peaks of 8.3 at 4.7 eV, 6.4 at 5.9 eV and 5.2 at 6.4 eV.", "Spin–orbit coupling, which is left out, narrows the band gap by 0.07 eV, but hardly changes the least direct one.", "The remaining notes are on the crystal's structure and ground state.", "Another structure of this formula, one from Alexandria in space group P4_2/mnm, lies 22 meV per atom below the crystal."]}, "run_times": {"this_property": ["HSE06 single point with band energies (9 atoms, 150 k-points, bands at 4 k-points): 10 s on 16 vCPUs (AMD EPYC).", "r²SCAN single point with independent-particle optics, 2 runs (9 atoms, 252 k-points): 4 s (1 k-point for the optics, 19 empty bands) and 2.8 min (27 empty bands) on 4 vCPUs (AMD EPYC).", "Together these used 14 vCPU-minutes."]}}